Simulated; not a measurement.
{"formula": "CaLaPd2", "space_group": "P4/mmm", "property": "orbital make-up of the electronic states", "method": {"name": "r²SCAN, with Löwdin's projections of the states", "program": "our DFT code", "known_error": "In our tests on 61 crystals, our DFT code and VASP agreed within 0.05 eV on a centre and 1 point on a share nine times in ten, but another choice of orbitals often changes a share by 10 to 60% of itself, and typically moves a centre by 0.1 eV, or by 0.3 for an early metal's d and 0.7 for a metal's p."}, "notes": ["Our DFT code projects the states on free atoms' orbitals, made orthogonal by Löwdin's method, and our own script averages over energy, so counts and shares are approximate.", "A shell's centre is the mean energy of the middle 80% of its filled states, over all its element's atoms, and its marks are the means around their 10% and 90% points. Its count includes its share of the bonds, so a formally empty shell has one too.", "Energies are from the Fermi level, and states are counted down to −12 eV, or −17 for La 5d. A shell may have gaps between its marks, so its centre is a mean and needn't be a level. Weight in a distant band can pull a mark far out, and the centre too.", "Densities of states are of both spins, and are converged to about 5%, except beside narrow peaks and in dips. Those at the Fermi level are averaged over about 0.1 eV, so beside a steep edge they take in its tail.", "The rest of the states lies in shells that aren't named, such as most elements' outer s, or in no orbital, as between the atoms. Most metals' empty p shells aren't projected on, so their neighbours' counts and shares take in part of that weight.", "The empty d shell of Ca is projected on for the shares, and not for the counts.", "The d shells of Ca and La are wide enough to take in part of the neighbours' states, so their weight in the filled states and at the Fermi level can be too high.", "The f shell of La is empty in the free atom, so its count is mixed in from other states, and its weight in the filled states and at the Fermi level depends much on the projection.", "The remaining notes are on the crystal's structure and ground state.", "The crystal lies 47 meV per atom above another structure of this formula, one from Alexandria in space group Amm2."], "values": {"filled_shells": {"La 5d": {"electrons_per_atom": 2.2, "centre_eV": -2.45, "lower_mark_eV": -4.0, "upper_mark_eV": -0.4}, "La 4f": {"electrons_per_atom": 0.2, "centre_eV": -2.4, "lower_mark_eV": -3.7, "upper_mark_eV": -0.4}, "Pd 4d": {"electrons_per_atom": 9.4, "centre_eV": -3.1, "lower_mark_eV": -3.7, "upper_mark_eV": -2.3}}, "states_at_the_fermi_level_per_eV_per_atom": 0.43, "mean_states_per_eV_per_atom_in_ranges_from_the_fermi_level": {"−1.5 to 0 eV": 0.44, "−0.3 to 0 eV": 0.43, "0 to 0.3 eV": 0.51, "0 to 1.5 eV": 0.77}, "shares_at_the_fermi_level_percent": {"La 5d": 36, "Ca 3d": 18, "Pd 4d": 13, "La 4f": 4, "the rest": 29}, "states_at_the_fermi_level_per_eV_per_atom_of_its_element": {"Ca 3d": 0.31, "La 5d": 0.62, "La 4f": 0.067, "Pd 4d": 0.11}}, "structure": {"cell": {"a": 3.607, "c": 7.152}, "sites": [["Ca", "1a", 0, 0, 0], ["La", "1b", 0, 0, 0.5], ["Pd", "2h", 0.5, 0.5, 0.254]], "relaxed_in": "r²SCAN", "starting_structure": "a calculated one from the Alexandria database"}, "ground_state": {"method": "r²SCAN", "program": "our DFT code", "energy_above_hull_meV_per_atom": 47, "magnetic_order": "none"}, "notes_on_the_results": {"notes": ["Within 1.5 eV of the Fermi level the density of states, per eV and atom and averaged over about 0.1 eV, is highest (1.14) at +1.30 eV. Within 1.5 eV of the Fermi level it is lowest (0.13) at −0.75 eV."]}, "run_times": {"this_property": ["Our DFT code, r²SCAN single point with density of states, 2 runs (4 atoms, 500 k-points, 2,916-point k-mesh for the density of states): 38 to 47 s each on 4 vCPUs (Intel Xeon).", "Of these, the runs added for the analysis of the shells (methods run: r²SCAN) used 2.5 vCPU-minutes.", "Of these, the runs added for the analysis of the Fermi level (methods run: r²SCAN) used 3.1 vCPU-minutes.", "A calculation may also rest on runs that weren't added for it."]}}